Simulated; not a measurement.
{"formula": "CaHfS3", "space_group": "Pnma", "property": "self-trapping of a carrier as a small polaron", "of": {"carrier": "hole"}, "method": {"name": "r²SCAN supercell at one k-point, searched from several distortions in PBEsol, with the carrier's self-interaction avoided by taking its energy from an orbital of the distorted, neutral cell and its forces from a run with a twentieth of it, and corrected for the cell's size", "program": "VASP 6.6.1, with our DFT code for the permittivities, and pydefect 0.10.1 for the correction", "known_error": "In 34 cases in oxides and halides, of which only three were free holes, it agreed with measurement on whether a carrier traps itself."}, "notes": ["A starting distortion around a single atom was calculated for S, and for no other element.", "The values leave out spin–orbit coupling.", "The remaining notes are on the crystal's structure and ground state.", "The gap in r²SCAN is typically 20 to 30% too narrow, by our tests."], "values": {"trapping_energy_eV": 0.0}, "structure": {"cell": {"a": 6.999, "b": 9.562, "c": 6.533}, "sites": [["Ca", "4c", 0.0908, 0.25, 0.4681], ["Hf", "4a", 0, 0, 0], ["S", "4c", 0.4672, 0.25, 0.622], ["S", "8d", 0.1911, 0.5616, 0.6841]], "relaxed_in": "r²SCAN", "starting_structure": "a calculated one from the Materials Project"}, "ground_state": {"method": "r²SCAN", "program": "our DFT code", "energy_above_hull_meV_per_atom": 30, "magnetic_order": "none"}, "notes_on_the_results": {"notes": ["The supercell has 60 atoms, and its images lie 9.6 Å apart. In that cell, at one mean-value k-point, away from Γ, VASP relaxed five starting distortions with PBEsol, and then with r²SCAN the two lowest that stayed localised. In r²SCAN, at that k-point, the undistorted cell's highest filled orbital is 85% on S and 13% on Hf, counting only what lies within spheres about the atoms.", "No self-trapped hole was found. Held on a pair of S that were 3.62 Å apart, it costs 0.12 eV more than a free hole at the valence-band top, and is on the verge of spreading out. So the trapping energy is given as 0. A large polaron, wider than the cell, isn't ruled out."]}, "run_times": {"this_property": ["Our DFT code, r²SCAN single point (20 atoms, 24 k-points): 15 s on 4 vCPUs (AMD EPYC).", "Our DFT code, r²SCAN DFPT Γ-point phonons, permittivity and Born charges with their ground state (20 atoms, 36 k-points, further k-points of its own for the field's response): 2.5 min on 16 vCPUs (AMD EPYC).", "pydefect, finite-size charge corrections, 7 runs: 3 to 6 s each on 4 vCPUs (AMD EPYC), summing to 30 s."]}}